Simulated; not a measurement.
{"formula": "Ba4PtRe2O12", "space_group": "C2/m", "property": "spin–orbit splittings at the band edges", "method": {"name": "r²SCAN with spin–orbit coupling", "program": "dft", "known_error": "In our tests on 11 semiconductors with no atom heavier than tellurium, r²SCAN's split-off energies were typically 5% under the measured ones (in Carrier and Wei, arXiv:cond-mat/0403409), while its gaps are usually too narrow, and its spin splittings have had only one test against measurement (Sakano et al., arXiv:1205.3005)."}, "notes": ["The bands, and so the gap, were made self-consistent with spin–orbit coupling, with no atom moved.", "The crystal has an inversion, which with time reversal keeps every level twofold, so no band's spins are split.", "Coordinates of k are in the reciprocal axes of the conventional cell.", "The remaining notes are on the crystal's structure and ground state.", "With spin–orbit coupling a gap in r²SCAN is usually too narrow, so it needn't be nearer the real one than the gap without."], "caution": "The crystal's structure or ground state is in some doubt; see the notes after the results.", "structure": {"cell": {"a": 10.494, "b": 5.56, "c": 9.811, "beta": 102.49}, "sites": [["Ba", "4i", 0.1431, 0, 0.3984], ["Ba", "4i", 0.2542, 0, 0.8524], ["Pt", "2a", 0, 0, 0], ["Re", "4i", 0.4568, 0, 0.2648], ["O", "4i", 0.31, 0, 0.1254], ["O", "4i", 0.3723, 0, 0.6313], ["O", "8j", 0.0278, 0.2457, 0.1558], ["O", "8j", 0.1021, 0.2636, 0.6369]], "relaxed_in": "r²SCAN", "starting_structure": "a guess, made by putting other elements into another crystal's structure, and relaxing or resizing it with learned potentials"}, "values": {"r²SCAN_gap_without_the_coupling_eV": 1.0, "r²SCAN_gap_with_the_coupling_eV": 0.84, "valence_top_at": "near k = (0, 0.5, 0.5)", "conduction_bottom_at": "zone-boundary point k = (1, 0, 0)", "valence_spin_splitting_meV": 0, "valence_spin_splitting_coefficient_α_eV_Å": 0, "conduction_spin_splitting_meV": 0, "conduction_spin_splitting_coefficient_α_eV_Å": 0}, "ground_state": {"method": "r²SCAN", "program": "dft", "energy_above_hull_meV_per_atom": 0, "magnetic_order": "none"}, "notes_on_the_results": {"notes": ["Without the coupling, neither edge is a threefold level that lies clear of the other bands, so no split-off energy is given.", "The remaining notes are on the crystal's structure and ground state.", "In our tests on compounds of Rh, Ir, Pd, Pt or Au with oxygen or a halogen, so narrow a gap in r²SCAN was typically 45 to 65% narrower than HSE06's, which may itself be too wide."]}, "run_times": {"this_property": ["r²SCAN+SOC single point with band energies (19 atoms, 32 k-points, with a search for the band edges over many further k-points): 23 s on 16 vCPUs (Intel Xeon)."]}}